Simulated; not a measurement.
{"formula": "C7H16ClNO4", "space_group": "P2_1", "property": "relaxed structure and formation energy", "method": {"name": "r²SCAN+rVV10", "program": "dft", "known_error": "On molecular and organic crystals with hydrogen in our tests, none with a Hubbard U, it put 14 formation energies 0.1 eV per atom below their measured enthalpies, and made volumes 5% too small, on average. Its competing phases and elements may have used any of our builds. Put on one zero, their energies agreed within 0.13 meV per atom in nine of ten, but about one magnetic run in fifty ended in another state."}, "notes": ["The hull is built from a list of measured and predicted phases of these elements, in the same method. Most of those were relaxed by a learned potential and then loosely by DFT, which in a few left the potential's cell as it was.", "The formation energy leaves out zero-point energy, which matters with so much hydrogen, and in our tests those of compounds rich in N–H bonds lay 0.06 to 0.19 eV per atom below their measured enthalpies.", "The cohesive energy is relative to free atoms, and not to free molecules.", "An organic compound can lie far above the hull and still keep, since its bonds change only over high barriers.", "The groups are judged by their atoms' distances, and leave out bonds to metals.", "A label such as C1 counts that element's sites, in the structure's order.", "The formation energy is relative to graphite, H₂ molecules, O₂ molecules, N₂ molecules and Cl₂ molecules.", "Our list of phases has no other structure of this formula, so none was compared.", "In a crystal of molecules, the gap in r²SCAN+rVV10 was typically 35 to 45% narrower than by G₀W₀ in our tests."], "structure": {"cell": {"a": 6.918, "b": 7.233, "c": 9.313, "beta": 91.79}, "sites": [["C", "2a", 0.0257, 0, 0.3098], ["C", "2a", 0.0583, 0.6871, 0.7336], ["C", "2a", 0.1368, 0.6994, 0.2061], ["C", "2a", 0.2253, 0.0216, 0.3832], ["C", "2a", 0.2708, 0.6799, 0.7754], ["C", "2a", 0.3307, 0.8376, 0.406], ["C", "2a", 0.3408, 0.7337, 0.2654], ["H", "2a", 0.0244, 0.2429, 0.1777], ["H", "2a", 0.0363, 0.7813, 0.6429], ["H", "2a", 0.0984, 0.3597, 0.8646], ["H", "2a", 0.0694, 0.4273, 0.617], ["H", "2a", 0.0512, 0.6218, 0.2822], ["H", "2a", 0.1161, 0.9523, 0.1019], ["H", "2a", 0.1413, 0.6256, 0.1044], ["H", "2a", 0.2489, 0.7531, 0.4812], ["H", "2a", 0.3037, 0.1951, 0.5345], ["H", "2a", 0.3146, 0.1095, 0.3152], ["H", "2a", 0.3206, 0.8182, 0.8049], ["H", "2a", 0.354, 0.6288, 0.6852], ["H", "2a", 0.4261, 0.5669, 0.9339], ["H", "2a", 0.4223, 0.8158, 0.1888], ["H", "2a", 0.4694, 0.0512, 0.7893], ["H", "2a", 0.4824, 0.4388, 0.4478], ["O", "2a", 0.1966, 0.108, 0.5171], ["O", "2a", 0.2936, 0.5578, 0.8949], ["O", "2a", 0.4348, 0.5604, 0.2857], ["O", "2a", 0.4787, 0.3684, 0.538], ["N", "2a", 0.0395, 0.8797, 0.1789], ["Cl", "2a", 0.293, 0.1091, 0.9714]], "relaxed_in": "r²SCAN+rVV10", "before_relaxation": {"source": "a measured one from the Crystallography Open Database", "space_group": "P2_1", "cell": {"a": 6.891, "b": 7.345, "c": 9.497, "beta": 92.46}, "sites": [["C", "2a", 0.026, 0, 0.3054], ["C", "2a", 0.0586, 0.6842, 0.7367], ["C", "2a", 0.1413, 0.7068, 0.2044], ["C", "2a", 0.225, 0.0216, 0.3797], ["C", "2a", 0.2699, 0.6786, 0.7793], ["C", "2a", 0.3289, 0.8428, 0.4039], ["C", "2a", 0.3441, 0.7411, 0.2664], ["H", "2a", 0.0126, 0.2325, 0.1857], ["H", "2a", 0.0403, 0.7672, 0.6578], ["H", "2a", 0.0612, 0.3822, 0.8613], ["H", "2a", 0.0615, 0.4405, 0.6302], ["H", "2a", 0.0677, 0.6355, 0.2695], ["H", "2a", 0.1067, 0.9576, 0.1214], ["H", "2a", 0.1487, 0.6385, 0.1173], ["H", "2a", 0.2559, 0.7683, 0.4689], ["H", "2a", 0.2958, 0.1411, 0.5458], ["H", "2a", 0.3055, 0.1011, 0.3234], ["H", "2a", 0.3164, 0.7992, 0.8052], ["H", "2a", 0.3443, 0.6346, 0.7018], ["H", "2a", 0.4032, 0.5673, 0.9301], ["H", "2a", 0.4174, 0.8146, 0.201], ["H", "2a", 0.461, 0.0689, 0.7541], ["H", "2a", 0.4859, 0.4172, 0.4592], ["O", "2a", 0.1919, 0.1064, 0.5099], ["O", "2a", 0.2925, 0.559, 0.8955], ["O", "2a", 0.438, 0.5709, 0.2885], ["O", "2a", 0.4797, 0.3717, 0.5377], ["N", "2a", 0.0431, 0.8831, 0.1771], ["Cl", "2a", 0.2904, 0.1094, 0.9695]]}}, "values": {"formation_energy_eV_per_atom": -0.479, "energy_above_hull_meV_per_atom": 153, "cohesive_energy_eV_per_atom": 4.23, "band_gap_eV": 6.06, "gap_is_direct": false, "least_direct_gap_eV": 6.11, "density_g_per_cm3": 1.52, "volume_Å3_per_atom": 8.03, "magnetic_order": "none", "covalent_groups_of_non_metals_per_formula_unit": {"C7H16NO4": 1}, "dimensions_of_bonding": 0, "is_polar": true, "nearest_neighbours_Å": {"H–O": 0.98, "H–N": 1.03, "C–H": 1.09, "H–Cl": 2.09}, "neighbours": {"C1": "1 H at 1.10 Å, 1 N at 1.50 Å and 2 C at 1.52 and 1.53 Å", "C2": "2 H at 1.09 and 1.10 Å (107° apart) and 2 C at 1.51 and 1.52 Å (C–C–C 113°)", "C3": "2 H at 1.09 Å (110° apart), 1 N at 1.49 Å and 1 C at 1.52 Å (N–C–C 109°)", "C4, C6 and C7": "1 H at 1.10 Å, 1 O at 1.41 to 1.42 Å and 2 C at 1.51 to 1.53 Å", "C5": "2 H at 1.09 and 1.10 Å (109° apart), 1 O at 1.43 Å and 1 C at 1.51 Å (O–C–C 108°)", "H1, H2, H4, H5, H7, H8, H10, H11, H12 and H14": "1 C at 1.09 to 1.10 Å", "H3": "1 N at 1.03 Å, facing 1 O at 1.98 Å (N–H···O 125°)", "H6": "1 N at 1.05 Å, facing 1 Cl at 2.09 Å (N–H···Cl 172°)", "H9": "1 O at 0.98 Å, facing 1 O at 1.74 Å (O–H···O 170°)", "H13 and H15": "1 O at 0.98 Å, facing 1 Cl at 2.13 to 2.16 Å (O–H···Cl 163 to 175°)", "H16": "1 O at 0.98 Å, facing 1 O at 1.77 Å (O–H···O 168°)", "O1, O2, O3 and O4": "1 H at 0.98 Å and 1 C at 1.41 to 1.43 Å", "N": "2 H at 1.03 and 1.05 Å (106° apart) and 2 C at 1.49 and 1.50 Å (C–N–C 114°)", "Cl": "3 H (1 at 2.09, 1 at 2.13 and 1 at 2.16 Å)"}, "lowest_mixture_of_other_formulas": [{"formula": "H2O", "space_group": "R-3", "share_of_atoms": 0.414, "formation_energy_eV_per_atom": -1.067, "structure_is_from": "the Materials Project"}, {"formula": "NH4Cl", "space_group": "P-43m", "share_of_atoms": 0.207, "formation_energy_eV_per_atom": -0.706, "structure_is_from": "the Materials Project"}, {"formula": "C", "share_of_atoms": 0.207}, {"formula": "CH4", "space_group": "I-43m", "share_of_atoms": 0.172, "formation_energy_eV_per_atom": -0.258, "structure_is_from": "the Materials Project"}], "energy_above_that_mixture_meV_per_atom": 153}, "measured": ["The calculation began from the structure of COD 2010837 (Koman et al., Acta Crystallographica C, 2000, doi:10.1107/S0108270100003231)."], "notes_on_the_results": {"notes": ["DFT reaches this structure both by itself and after a learned potential has taken the relaxation's first steps. No distortion of lower symmetry was looked for, except any that an order of spins or orbitals brings, so the crystal may be unstable against one.", "The strongest bonds, judged by their lengths, form separate C₇H₁₆O₄N groups and single Cl atoms, and the shortest contact between those is H–O at 1.74 Å. That joins two of one kind of part, and not parts of different kinds. Between atoms other than H it is O–O at 2.72 Å.", "No moments survive from a start with parallel spins.", "The band gap is indirect, from a point near k = (0.5, 0.43, −0.29) to the zone-boundary point k = (0.5, 0, −0.5). The least direct gap lies at the zone-boundary point k = (0.5, 0, −0.5). Here k is in the reciprocal axes of the conventional cell."]}, "run_times": {"relaxation_and_ground_state": ["The learned potential PET-MAD, first guess at the structure, which DFT may not use (58 atoms): 43 s on 4 vCPUs (AMD EPYC).", "r²SCAN+rVV10 single point, 2 runs (58 atoms, 24 k-points, spin-polarised): 10 to 14 s each on 16 vCPUs.", "r²SCAN+rVV10 relaxation, 4 runs (58 atoms): from 12 s (18 k-points, 7 steps) to 55 s (24 k-points, 13 steps) on 16 vCPUs, summing to 2.0 min.", "r²SCAN+rVV10 single point with band energies, 3 runs (58 atoms, 24 k-points): from 18 s (bands at 10 k-points) to 46 s (bands at 70 k-points) on 16 vCPUs (Intel Xeon), summing to 1.7 min.", "Together these used 68 vCPU-minutes."]}}